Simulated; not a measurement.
{"formula": "CsAs2Te", "space_group": "P2_1/m", "property": "relaxed structure and formation energy", "method": {"name": "r²SCAN+rVV10", "program": "dft"}, "notes": ["A learned potential took the relaxation's first steps, and DFT finished it. No distortion of lower symmetry was looked for, except any that an order of spins or orbitals brings, so the crystal may be unstable against one.", "The values with spin–orbit coupling rest on a further run, with no atom moved. All the others leave it out.", "The hull is built from a list of measured and predicted phases of these elements, in the same method. Most of those were relaxed by a learned potential and then loosely by DFT, which in a few left the potential's cell as it was.", "A label such as Cs1 counts that element's sites, in the structure's order.", "The formation energy is relative to bcc Cs, grey As and trigonal Te.", "Our list of phases has no other structure of this formula, so none was compared.", "The gap in r²SCAN+rVV10 is typically 20 to 30% too narrow, by our tests."], "structure": {"cell": {"a": 7.663, "b": 7.133, "c": 10.55, "beta": 91.6}, "sites": [["Cs", "2e", 0.0236, 0.25, 0.386], ["Cs", "2e", 0.2012, 0.25, 0.008], ["As", "2e", 0.49, 0.25, 0.2897], ["As", "2e", 0.5016, 0.25, 0.7286], ["As", "4f", 0.3889, 0.0072, 0.5808], ["Te", "2e", 0.6937, 0.25, 0.1007], ["Te", "2e", 0.8382, 0.25, 0.7334]], "relaxed_in": "r²SCAN+rVV10", "before_relaxation": {"source": "a guess, made by putting other elements into another crystal's structure, and relaxing or resizing it with learned potentials", "space_group": "P2_1/m", "cell": {"a": 7.819, "b": 7.234, "c": 10.864, "beta": 90.82}, "sites": [["Cs", "2e", 0.0263, 0.25, 0.3872], ["Cs", "2e", 0.2177, 0.25, 0.0049], ["As", "2e", 0.4929, 0.25, 0.295], ["As", "2e", 0.5053, 0.25, 0.7227], ["As", "4f", 0.3919, 0.0089, 0.5803], ["Te", "2e", 0.7017, 0.25, 0.1141], ["Te", "2e", 0.8344, 0.25, 0.7228]]}}, "values": {"formation_energy_eV_per_atom": -0.573, "energy_above_hull_meV_per_atom": 0, "cohesive_energy_eV_per_atom": 2.92, "band_gap_eV": 1.24, "gap_is_direct": false, "least_direct_gap_eV": 1.39, "density_g_per_cm3": 4.73, "volume_Å3_per_atom": 36.03, "magnetic_order": "none", "formation_energy_with_spin_orbit_eV_per_atom": -0.573, "band_gap_with_spin_orbit_eV": 1.16, "least_direct_gap_with_spin_orbit_eV": 1.31, "dimensions_of_bonding": 3, "is_polar": false, "nearest_neighbours_Å": {"As–As": 2.45, "As–Te": 2.57, "Cs–As": 3.66}, "neighbours": {"Cs1": "5 As (2 at 3.68, 1 at 3.74 and 2 at 3.84 Å) and 4 Te (1 at 3.88, 2 at 3.94 and 1 at 3.97 Å) [1 more As at 4.19 Å]", "Cs2": "2 As at 3.66 and 3.79 Å, 7 Te at 3.84 to 4.51 Å and 1 Cs at 4.25 Å", "As1": "2 As at 2.45 Å, 1 Te at 2.57 Å and 2 Cs at 3.66 and 3.74 Å", "As2": "2 As at 2.47 Å, 1 Te at 2.58 Å and 1 Cs at 3.79 Å", "As3": "3 As (2 at 2.45 and 1 at 2.47 Å) and 2 Cs at 3.68 and 3.84 Å", "Te1": "1 As at 2.57 Å and 5 Cs at 3.84 to 4.04 Å", "Te2": "1 As at 2.58 Å and 6 Cs (4 at 3.94 to 3.97 and 2 at 4.51 Å)"}, "lowest_mixture_of_other_formulas": [{"formula": "Cs2AsTe2", "space_group": "Pnma", "share_of_atoms": 0.625, "formation_energy_eV_per_atom": -0.883, "structure_is_by_analogy": true}, {"formula": "As", "share_of_atoms": 0.375}], "energy_above_that_mixture_meV_per_atom": -21}, "notes_on_the_results": {"notes": ["No moments survive from a start with parallel spins.", "The band gap is indirect, from a point near k = (0.12, 0.12, −0.33) to the zone-boundary point k = (0.5, 0, −0.5). The least direct gap lies at the zone-boundary point k = (0.5, 0, −0.5). Here k is in the reciprocal axes of the conventional cell."], "on_the_method": {"known_error": "On compounds with a large volume per atom in our tests, it missed measured formation enthalpies by 0.06 eV per atom and volumes by 1.7% on average. Its competing phases and elements may have used any of our builds. Put on one zero, their energies agreed within 0.13 meV per atom in nine of ten, but about one magnetic run in fifty ended in another state."}}, "run_times": {"relaxation_and_ground_state": ["The learned potential PET-MAD, first guess at the structure, which DFT may not use (16 atoms): 14 s on 4 vCPUs (Intel Xeon).", "r²SCAN+rVV10 single point (16 atoms, 18 k-points, spin-polarised): 10 s on 16 vCPUs (Intel Xeon).", "r²SCAN+rVV10 single point (16 atoms, 12 k-points): 8 s on 4 vCPUs (Intel Xeon).", "r²SCAN+rVV10 relaxation, 2 runs (16 atoms): 11 s (72 k-points, 2 steps) and 19 s (18 k-points, 9 steps) on 16 vCPUs (Intel Xeon).", "r²SCAN+rVV10 single point with band energies, 2 runs (16 atoms, 18 k-points): 14 s (bands at 54 k-points) and 17 s (bands at 25 k-points) on 16 vCPUs.", "r²SCAN+rVV10+SOC single point with band energies (16 atoms, 12 k-points, bands at 14 k-points): 30 s on 16 vCPUs (Intel Xeon).", "Together these used 28 vCPU-minutes."]}}